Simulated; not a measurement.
{"formula": "Ba2InAlSe5", "space_group": "Cmc2_1", "property": "relaxed structure and formation energy", "method": {"name": "r²SCAN+rVV10", "program": "dft"}, "notes": ["A learned potential took the relaxation's first steps, and DFT finished it. No distortion of lower symmetry was looked for, except any that an order of spins or orbitals brings, so the crystal may be unstable against one.", "The hull is built from a list of measured and predicted phases of these elements, in the same method. Most of those were relaxed by a learned potential and then loosely by DFT, which in a few left the potential's cell as it was.", "A label such as Ba1 counts that element's sites, in the structure's order.", "The formation energy is relative to bcc Ba, fcc In, fcc Al and trigonal Se.", "Our list of phases has no other structure of this formula, so none was compared.", "The gap in r²SCAN+rVV10 is typically 20 to 30% too narrow, by our tests."], "structure": {"cell": {"a": 4.104, "b": 19.364, "c": 12.904}, "sites": [["Ba", "4a", 0, 0.1153, 0], ["Ba", "4a", 0, 0.1228, 0.3786], ["In", "4a", 0, 0.2214, 0.659], ["Al", "4a", 0, 0.436, 0.2401], ["Se", "4a", 0, 0.0472, 0.638], ["Se", "4a", 0, 0.2855, 0.0193], ["Se", "4a", 0, 0.3163, 0.2999], ["Se", "4a", 0, 0.3543, 0.6879], ["Se", "4a", 0, 0.4957, 0.3986]], "relaxed_in": "r²SCAN+rVV10", "before_relaxation": {"source": "a calculated one from the Alexandria database", "space_group": "Cmc2_1", "cell": {"a": 4.135, "b": 20.045, "c": 12.996}, "sites": [["Ba", "4a", 0, 0.1155, 0], ["Ba", "4a", 0, 0.1183, 0.3818], ["In", "4a", 0, 0.2232, 0.6573], ["Al", "4a", 0, 0.436, 0.236], ["Se", "4a", 0, 0.0441, 0.6345], ["Se", "4a", 0, 0.2835, 0.0152], ["Se", "4a", 0, 0.3195, 0.2949], ["Se", "4a", 0, 0.3526, 0.6898], ["Se", "4a", 0, 0.4931, 0.3964]]}}, "values": {"formation_energy_eV_per_atom": -1.584, "energy_above_hull_meV_per_atom": 35, "cohesive_energy_eV_per_atom": 4.29, "band_gap_eV": 1.59, "gap_is_direct": true, "least_direct_gap_eV": 1.59, "density_g_per_cm3": 5.26, "volume_Å3_per_atom": 28.48, "magnetic_order": "none", "dimensions_of_bonding": 3, "is_polar": true, "nearest_neighbours_Å": {"Al–Se": 2.35, "In–Se": 2.6, "Ba–Se": 3.21}, "neighbours": {"Ba1 and Ba2": "8 Se at 3.21 to 3.88 Å [more Se from 4.53 Å]", "In": "6 Se (5 at 2.60 to 2.84 and 1 at 3.38 Å)", "Al": "4 Se (1 at 2.35, 1 at 2.44 and 2 at 2.46 Å) [AlSe₄ tetrahedron, angles 101 to 114°]", "Se1": "2 Al at 2.46 Å (113° apart), 1 In at 3.38 Å and 2 Ba at 3.62 and 3.65 Å", "Se2": "2 In at 2.73 Å (97° apart) and 3 Ba (2 at 3.27 and 1 at 3.30 Å)", "Se3": "1 Al at 2.44 Å, 2 In at 2.84 Å and 3 Ba (2 at 3.55 and 1 at 3.88 Å)", "Se4": "1 In at 2.60 Å and 4 Ba at 3.23 Å", "Se5": "1 Al at 2.35 Å and 4 Ba (2 at 3.21 and 2 at 3.25 Å)"}, "shortest_distances_of_other_pairs_Å": {"In–Al": 3.82}, "lowest_mixture_of_other_formulas": [{"formula": "Ba2In2Se5", "space_group": "Pbca", "share_of_atoms": 0.5, "formation_energy_eV_per_atom": -1.519, "structure_is_from": "the Materials Project"}, {"formula": "BaAl2Se4", "space_group": "Cccm", "share_of_atoms": 0.292, "formation_energy_eV_per_atom": -1.517, "structure_is_from": "the Materials Project"}, {"formula": "Ba5Al2Se8", "space_group": "Cmce", "share_of_atoms": 0.208, "formation_energy_eV_per_atom": -2.004, "structure_is_by_analogy": true}], "energy_above_that_mixture_meV_per_atom": 35}, "notes_on_the_results": {"notes": ["Through its 8 Se, Ba1 shares faces with 3 Ba, edges with 3 Ba, 3 In and 2 Al, and corners with 4 Ba, 3 In and 2 Al. Through its 8 Se, Ba2 shares faces with 3 Ba and 1 In, edges with 3 Ba and 2 In, and corners with 4 Ba, 2 In and 5 Al. Through its 6 Se, In shares a face with 1 Ba, edges with 5 Ba, 2 In and 2 Al, and corners with 5 Ba. Through its 4 Se, Al shares edges with 2 Ba and 2 In, and corners with 7 Ba and 2 Al (Al–Se–Al 113°).", "No moments survive from a start with parallel spins.", "The band gap is direct, at Γ."], "on_the_method": {"known_error": "On compounds with a large volume per atom in our tests, it missed measured formation enthalpies by 0.06 eV per atom and volumes by 1.7% on average. Its competing phases and elements may have used any of our builds. Put on one zero, their energies agreed within 0.13 meV per atom in nine of ten, but about one magnetic run in fifty ended in another state."}}, "run_times": {"relaxation_and_ground_state": ["The learned potential PET-MAD, first guess at the structure, which DFT may not use (18 atoms): 14 s on 4 vCPUs (AMD EPYC).", "r²SCAN+rVV10 single point (18 atoms, 20 k-points, spin-polarised): 32 s on 4 vCPUs (AMD EPYC).", "r²SCAN+rVV10 single point (18 atoms, 80 k-points): 15 s on 16 vCPUs (AMD EPYC).", "r²SCAN+rVV10 relaxation (18 atoms, 20 k-points, 6 steps): 13 s on 16 vCPUs (AMD EPYC).", "r²SCAN+rVV10 single point with band energies (18 atoms, 20 k-points, bands at 48 k-points): 20 s on 16 vCPUs (AMD EPYC).", "r²SCAN+rVV10 single point with band energies (18 atoms, 20 k-points, bands at 4 k-points): 24 s on 4 vCPUs (AMD EPYC).", "Together these used 17 vCPU-minutes."]}}